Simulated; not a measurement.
{"formula": "HfTaPt4", "space_group": "C2/m", "property": "relaxed structure and formation energy", "method": {"name": "r²SCAN", "program": "our DFT code", "known_error": "On alloys and other crystals with few anions or none in our tests, it missed measured formation enthalpies by 0.05 eV per atom and volumes by 1.5% on average. Its competing phases and elements may have used any of our builds. Put on one zero, their energies agreed within 0.13 meV per atom in nine of ten, but about one magnetic run in fifty ended in another state."}, "notes": ["A learned potential took the relaxation's first steps, and DFT finished it. No distortion of lower symmetry was looked for, except any that an order of spins or orbitals brings, so the crystal may be unstable against one.", "The values with spin–orbit coupling rest on a further run, with no atom moved. All the others leave it out. In our tests on six compounds, our DFT code and VASP differed by 0.01 eV per atom on average in the coupling's effect on the formation energy.", "The hull is built from a list of measured and predicted phases of these elements, in the same method. Most of those were relaxed by a learned potential and then loosely by DFT, which in a few left the potential's cell as it was.", "In our tests the cohesive energies of 22 transition metals missed by 0.4 eV per atom on average, and a compound carries its elements' errors in proportion.", "The states at the Fermi level are averaged over about 0.1 eV.", "A label such as Pt1 counts that element's sites, in the structure's order.", "The formation energy is relative to hcp Hf, bcc Ta and fcc Pt.", "Our list of phases has no other structure of this formula, so none was compared."], "structure": {"cell": {"a": 9.216, "b": 3.416, "c": 6.831, "beta": 111.7}, "sites": [["Hf", "2a", 0, 0, 0], ["Ta", "2c", 0, 0, 0.5], ["Pt", "4i", 0.3383, 0, 0.179], ["Pt", "4i", 0.3415, 0, 0.6619]], "relaxed_in": "r²SCAN", "before_relaxation": {"source": "a calculated one from the Alexandria database", "space_group": "C2/m", "cell": {"a": 9.29, "b": 3.418, "c": 6.901, "beta": 111.77}, "sites": [["Hf", "2a", 0, 0, 0], ["Ta", "2c", 0, 0, 0.5], ["Pt", "4i", 0.3388, 0, 0.1781], ["Pt", "4i", 0.3414, 0, 0.6631]]}}, "values": {"formation_energy_eV_per_atom": -0.981, "energy_above_hull_meV_per_atom": 16, "cohesive_energy_eV_per_atom": 7.15, "band_gap_eV": 0.0, "states_at_fermi_level_per_eV_per_atom": 0.27, "unenhanced_sommerfeld_coefficient_mJ_per_K2_per_mol_of_atoms": 0.63, "density_g_per_cm3": 18.94, "volume_Å3_per_atom": 16.65, "magnetic_order": "none", "formation_energy_with_spin_orbit_eV_per_atom": -0.953, "band_gap_with_spin_orbit_eV": 0.0, "states_at_fermi_level_with_spin_orbit_per_eV_per_atom": 0.29, "dimensions_of_bonding": 3, "is_polar": false, "nearest_neighbours_Å": {"Ta–Pt": 2.73, "Pt–Pt": 2.74, "Hf–Pt": 2.81}, "neighbours": {"Hf": "10 Pt (4 at 2.81, 4 at 2.83 and 2 at 2.90 Å), 2 Ta at 3.42 Å and 2 Hf at 3.42 Å", "Ta": "10 Pt (4 at 2.73, 4 at 2.74 and 2 at 2.92 Å), 2 Hf at 3.42 Å and 2 Ta at 3.42 Å", "Pt1": "5 Pt (1 at 2.74, 2 at 2.86 and 2 at 2.93 Å), 2 Ta at 2.74 Å and 3 Hf (2 at 2.83 and 1 at 2.90 Å)", "Pt2": "3 Ta (2 at 2.73 and 1 at 2.92 Å), 5 Pt (1 at 2.74, 2 at 2.81 and 2 at 2.86 Å) and 2 Hf at 2.81 Å"}, "lowest_mixture_of_other_formulas": [{"formula": "HfPt3", "space_group": "P6_3/mmc", "share_of_atoms": 0.667, "formation_energy_eV_per_atom": -1.15, "structure_is_from": "the Materials Project"}, {"formula": "TaPt", "space_group": "P4/mmm", "share_of_atoms": 0.333, "formation_energy_eV_per_atom": -0.69, "structure_is_by_analogy": true}], "energy_above_that_mixture_meV_per_atom": 16}, "notes_on_the_results": {"notes": ["No lower state came from starting with parallel or opposed spins."]}, "run_times": {"relaxation_and_ground_state": ["The learned potential PET-MAD, first guess at the structure, which DFT may not use (6 atoms): 14 s on 4 vCPUs (AMD EPYC).", "Our DFT code, r²SCAN single point, 9 runs (6 atoms): from 11 s (120 k-points, spin-polarised) to 25 s (972 k-points) on 4 vCPUs (AMD EPYC), summing to 2.3 min.", "Our DFT code, r²SCAN single point, 4 runs (12 atoms, spin-polarised, light settings): from 11 s to 21 s (both of those: 200 k-points) on 16 vCPUs (AMD EPYC), summing to 62 s.", "Our DFT code, r²SCAN relaxation, 2 runs (6 atoms): 8 s (480 k-points, 5 steps) and 16 s (972 k-points, 4 steps) on 16 vCPUs (AMD EPYC).", "Our DFT code, r²SCAN single point with band energies (6 atoms, 480 k-points, bands at 614 k-points): 11 s on 16 vCPUs (AMD EPYC).", "Our DFT code, r²SCAN single point with density of states (6 atoms, 240 k-points, 1,920-point k-mesh for the density of states): 11 s on 16 vCPUs (AMD EPYC).", "Our DFT code, r²SCAN+SOC single point with density of states (6 atoms, 240 k-points, 1,920-point k-mesh for the density of states): 37 s on 16 vCPUs (AMD EPYC).", "Together these used 49 vCPU-minutes."]}}